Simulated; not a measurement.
{"formula": "Hf4CN3", "space_group": "Pm-3m", "property": "surface energy and work function", "of": {"face": "(1 1 0)", "termination": "half a plane of Hf2N2, with Hf2CN at 1.61 Å beneath it as cut"}, "method": {"name": "r²SCAN on a slab", "program": "dft", "known_error": "In our r²SCAN tests, work functions were 0.2 eV too low on average and up to 0.7 (37 faces of 16 crystals), and five elements' mean surface energies within 21% of measurement; compounds' are untested."}, "notes": ["The surface stress is rough: in our test on one face of a metal, it went from 0.8 to 1.9 N/m with the mesh and the thickness.", "The cut leaves half of one plane on each side, and a face that ends in a whole plane can have very different values.", "The cut breaks 47.7 Hf–Hf (3.22 Å), 20.5 Hf–N (2.28 Å) and 6.8 Hf–C (2.28 Å) bonds per nm², for the two new faces together.", "The slab is bare and stoichiometric. A learned potential (PET-OMat) chose its cut and starting positions, from which r²SCAN relaxed it. A reconstruction may have been missed, and no other thickness was tried.", "The values leave out spin–orbit coupling."], "structure": {"cell": {"a": 4.554}, "sites": [["Hf", "1a", 0, 0, 0], ["Hf", "3c", 0, 0.5, 0.5], ["C", "1b", 0.5, 0.5, 0.5], ["N", "3d", 0.5, 0, 0]], "relaxed_in": "r²SCAN", "starting_structure": "a calculated one from the Alexandria database", "slab": {"atoms": 32, "thickness_A": 12.9, "surface_cell": {"a": 4.55, "b": 6.44, "gamma": 90.0}}}, "values": {"surface_energy_J_per_m2": 2.46, "work_function_eV": 2.44, "tensile_surface_stress_averaged_over_directions_N_per_m": 2.5, "outer_atoms_move_out_from_slab_middle_A": {"Hf": -0.21, "N": -0.12}}, "ground_state": {"method": "r²SCAN", "program": "dft", "energy_above_hull_meV_per_atom": 13, "magnetic_order": "none"}, "run_times": {"this_property": ["The learned potential PET-OMat, first guess at the structure, which DFT may not use (8 atoms): 11 s on 4 vCPUs (AMD EPYC).", "The learned potential PET-OMat, screening and relaxations of candidate slabs, 3 runs (at most 112 atoms): from 20 s (1 face) to 74 s (7 faces) on 16 vCPUs, summing to 2.0 min.", "r²SCAN relaxation in a fixed cell, 4 runs (cell with vacuum): from 27 s (24 atoms, 64 k-points, 7 steps) to 2.0 min (40 atoms, 32 k-points, 6 steps) on 16 vCPUs (AMD EPYC), summing to 5.0 min.", "r²SCAN single point, 4 runs (cell with vacuum): from 28 s (24 atoms, 144 k-points) to 1.8 min (40 atoms, 72 k-points) on 16 vCPUs (AMD EPYC), summing to 4.7 min.", "r²SCAN single point, 3 runs (8 atoms): from 22 s (2,160 k-points) to 75 s (2,304 k-points) on 4 vCPUs (AMD EPYC), summing to 2.9 min.", "Together these used 3.3 vCPU-hours.", "These runs were for 4 cuts of its faces together."]}}